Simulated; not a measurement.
{"formula": "Ag3AuIn3O8", "space_group": "P-1", "property": "band gap", "method": {"name": "HSE06, without phonons or spin–orbit coupling, but for the values that name the coupling", "program": "dft", "known_error": "We have no test on such magnets, and in our tests on 44 magnetic insulators of 3d metals HSE06 missed the measured gap by 0.7 eV on average."}, "notes": ["Whether the gap is direct is judged in the zone of the magnetic cell, which is twice as large as the crystal's primitive cell and folds its bands.", "That is with the moments along c, and is only an estimate, since a magnet's band edges may be other states in the two methods.", "The remaining notes are on the crystal's structure and ground state.", "r²SCAN can choose the wrong magnetic order, or give one to a crystal that really has none."], "structure": {"cell": {"a": 6.477, "b": 6.549, "c": 7.147, "alpha": 64.81, "beta": 67.85, "gamma": 60.78}, "sites": [["Ag", "1a", 0, 0, 0], ["Ag", "1c", 0, 0.5, 0], ["Ag", "1d", 0.5, 0, 0], ["Au", "1g", 0, 0.5, 0.5], ["In", "1b", 0, 0, 0.5], ["In", "1f", 0.5, 0, 0.5], ["In", "1h", 0.5, 0.5, 0.5], ["O", "2i", 0.1099, 0.6033, 0.6677], ["O", "2i", 0.1308, 0.0818, 0.681], ["O", "2i", 0.3518, 0.3939, 0.3475], ["O", "2i", 0.3733, 0.89, 0.3285]], "relaxed_in": "r²SCAN", "starting_structure": "a calculated one from the Alexandria database"}, "values": {"band_gap_eV": 1.26, "gap_type": "indirect", "least_direct_gap_eV": 1.41, "band_gap_with_spin_orbit_eV": 1.28, "sizes_of_the_largest_moments_within_atomic_spheres_μB": {"Au": 0.32, "O": 0.24}}, "ground_state": {"method": "r²SCAN", "program": "dft", "energy_above_hull_meV_per_atom": 113, "band_gap_eV": 0.41, "band_gap_with_spin_orbit_eV": 0.43, "magnetic_order": "antiferromagnetic"}, "notes_on_the_results": {"notes": ["The gap with spin–orbit coupling is HSE06's, plus the 0.02 eV that the coupling adds to the gap in r²SCAN on this structure.", "The remaining notes are on the crystal's structure and ground state.", "The crystal's relaxation began in space group C2/m with 15 atoms in the primitive cell, and didn't keep that symmetry."]}, "run_times": {"this_property": ["HSE06 single point with band energies (30 atoms, 18 k-points, bands at 6 k-points, spin-polarised): 58 s on 32 vCPUs (AMD EPYC)."]}}